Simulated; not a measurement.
{"formula": "Zr3O3N2", "space_group": "Cmc2_1", "property": "quasiparticle band gap", "method": {"name": "G₀W₀ from r²SCAN, without phonons or spin–orbit coupling, but for the values that name the coupling", "program": "dft", "known_error": "In our tests on 47 oxides of early transition metals, G₀W₀ from r²SCAN was nearly always too wide: by 0.3 eV on average against ten band gaps, and by 1.2 against 37 edges of absorption. With Ti, V or Cr that is probably partly because our basis is incomplete."}, "notes": ["For the gap with spin–orbit coupling, each band edge is moved as the coupling moves it in r²SCAN.", "Excitons absorb light below this gap: by some tens of meV in a covalent semiconductor, by up to several tenths of an eV in an oxide, and by 1 to 4 eV where molecular ions or separate groups, such as NO₂⁻ or VO₄³⁻, hold them.", "The DFT code gives the quasiparticle levels, and our own scripts extrapolate them in plane waves and k-points and interpolate them onto a denser mesh of k-points.", "Coordinates of k are in the reciprocal axes of the conventional cell."], "structure": {"cell": {"a": 3.966, "b": 10.741, "c": 10.794}, "sites": [["Zr", "4a", 0, 0.1352, 0], ["Zr", "4a", 0, 0.1372, 0.3839], ["Zr", "4a", 0, 0.1841, 0.69], ["O", "4a", 0, 0.0433, 0.822], ["O", "4a", 0, 0.245, 0.1793], ["O", "4a", 0, 0.308, 0.5203], ["N", "4a", 0, 0.048, 0.5524], ["N", "4a", 0, 0.2924, 0.8636]], "relaxed_in": "r²SCAN", "starting_structure": "a calculated one from the Materials Project"}, "values": {"band_gap_eV": 4.37, "gap_type": "indirect", "valence_top_at": "near k = (0.2, 1, 0)", "conduction_bottom_at": "zone-boundary point k = (0, 1, 0)", "least_direct_gap_eV": 4.45, "least_direct_gap_at": "zone-boundary point k = (0, 1, 0)", "numerical_error_eV": 0.06, "quasiparticle_weight_at_valence_top": 0.77, "quasiparticle_weight_at_conduction_bottom": 0.79, "gap_between_the_same_states_in_r²SCAN_eV": 3.25, "gap_between_the_same_states_with_bare_exchange_eV": 11.9, "band_gap_with_spin_orbit_eV": 4.37, "least_direct_gap_with_spin_orbit_eV": 4.45}, "ground_state": {"method": "r²SCAN", "program": "dft", "energy_above_hull_meV_per_atom": 67, "band_gap_eV": 3.24, "magnetic_order": "none"}, "notes_on_the_results": {"notes": ["On 24 k-points, with the screening and the empty bands cut off at 100 eV, G₀W₀'s gap is an unconverged 4.14 eV. Extrapolating the mesh, from 12 and 24 points, changes that by −0.01 eV. Extrapolating the basis, by runs with harder PAW files and cutoffs of up to 260 eV on a coarser mesh, and by a remainder that is fitted to higher cutoffs in small cells, changes it by +0.24 eV. An edge lies between the mesh's points, where the correction is interpolated. The numerical error is about ±0.06 eV, mostly from the basis.", "Spin–orbit coupling changes r²SCAN's gap by under 0.02 eV.", "The remaining notes are on the crystal's structure and ground state.", "Another structure of this formula, one from the Materials Project in space group Cm, lies 64 meV per atom below the crystal."]}, "run_times": {"this_property": ["G₀W₀@r²SCAN quasiparticle energies with their ground state, 5 runs (16 atoms): from 14 s (4 k-points, 586 bands, 100 eV screening cutoff) to 2.3 min (24 k-points, 586 bands, 100 eV screening cutoff) on 4 vCPUs (AMD EPYC), summing to 4.6 min.", "G₀W₀@r²SCAN quasiparticle energies with their ground state (16 atoms, 4 k-points, 2,252 bands, 260 eV screening cutoff): 84 s on 16 vCPUs (Intel Xeon).", "r²SCAN single point with band energies, 2 runs (16 atoms, 48 k-points): 9 s (bands at 9 k-points) and 10 s (bands at 5 k-points) on 4 vCPUs (AMD EPYC).", "r²SCAN+SOC single point with band energies (16 atoms, 48 k-points, with a search for the band edges over many further k-points): 26 s on 16 vCPUs (Intel Xeon).", "Together these used 49 vCPU-minutes."]}}